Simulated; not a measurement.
{"formula": "KBa4F10", "space_group": "I4/m", "property": "band gap", "method": {"name": "HSE06, without phonons or spin–orbit coupling", "program": "dft", "known_error": "In our tests HSE06 and r²SCAN disagreed on which magnets are half-metals, as on Co₂MnSi and Co₂FeSi, and we have no test of one spin's gap against measurement."}, "notes": ["HSE06 exaggerates a metal's splitting of the spins, and can make a half-metal of one that really has no such gap, or no moments.", "The calculation keeps the crystal's symmetry, so it could miss a gap that needs orbitals or charges to order, or atoms to pair.", "The remaining notes are on the crystal's structure and ground state.", "r²SCAN can give a metal moments that are too large, or that the real one lacks, and can choose the wrong order."], "caution": "The crystal's structure or ground state is in some doubt; see the notes after the results.", "structure": {"cell": {"a": 9.798, "c": 6.194}, "sites": [["K", "2a", 0, 0, 0], ["Ba", "8h", 0.2003, 0.3991, 0], ["F", "4d", 0, 0.5, 0.25], ["F", "16i", 0.1014, 0.2059, 0.2565]], "relaxed_in": "r²SCAN", "starting_structure": "a calculated one from the Alexandria database"}, "values": {"band_gap_eV": 0.0, "gap_of_one_spin_eV": 8.98, "sizes_of_the_largest_moments_within_atomic_spheres_μB": {"F": 0.13}}, "ground_state": {"method": "r²SCAN", "program": "dft", "energy_above_hull_meV_per_atom": 57, "band_gap_eV": 0.0, "magnetic_order": "ferromagnetic"}, "notes_on_the_results": {"notes": ["The bands touch, cross or nearly do, so any gap is under 0.05 eV.", "The band edges aren't followed once the gap has closed, so how far the bands overlap or have crossed is unknown.", "It is a half-metal in HSE06: the majority spin has a gap of 8.98 eV, with the Fermi level about 0.4 eV above the gap's lower edge.", "In r²SCAN it is a half-metal too.", "The remaining notes are on the crystal's structure and ground state.", "The ground state's Fermi level lies less than 0.1 eV below a gap of about 7.5 eV, with 1 hole between them for every 15 atoms. The crystal's carriers and moments are those of holes in its anions' p bands. A functional without exact exchange spreads such holes too far, and so can a hybrid on the same symmetric structure. A real crystal would probably trap them, on single anions or in bonds between two, and not be a magnetic metal."]}, "run_times": {"this_property": ["HSE06 single point with band energies (15 atoms, 81 k-points, bands at 10 k-points, spin-polarised): 2.5 min on 16 vCPUs (Intel Xeon)."]}}